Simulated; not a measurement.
{"formula": "Co4Al3Si", "space_group": "P4/mmm", "property": "surface energy and work function", "of": {"face": "(1 0 0)", "terminations": ["4 Co, with Al3Si at 1.40 Å beneath it as cut", "Al3Si, with 4 Co at 1.40 Å beneath it as cut"]}, "method": {"name": "r²SCAN on a slab", "program": "dft", "known_error": "In our r²SCAN tests on four faces of Fe and Ni, work functions were 0.25 to 1.0 eV too low, and Fe's mean surface energy matched measurement; other magnets' are untested."}, "notes": ["The slab was started in the crystal's magnetic order, and no other was tried at the face.", "The surface stress is rough: in our test on one face of a metal, it went from 0.8 to 1.9 N/m with the mesh and the thickness.", "The moments are sizes, for each element's outermost atoms, however deep those lie. Each is within a sphere whose radius is about 0.4 of its atom's shortest bond, so a change in that bond at the face changes the value by that alone.", "The cut breaks 37.8 Co–Al (2.44 to 2.49 Å), 12.6 Co–Co (2.80 Å), 12.6 Co–Si (2.37 Å) and 9.5 Al–Al (2.80 Å) bonds per nm², for the two new faces together.", "The slab's two sides differ, so its energy and stress are their means, and any pair of numbers is in the order of the terminations.", "The slab is bare and stoichiometric. A learned potential (PET-OMat) chose its cut and starting positions, from which r²SCAN relaxed it, with its middle held. A reconstruction may have been missed, and no other thickness was tried.", "The remaining notes are on the crystal's structure and ground state.", "r²SCAN puts the magnetic metals Cr, Fe and Co too low in energy beside many of their compounds, so one that has been made can seem unstable, most of all where that element is among its competing phases.", "r²SCAN can give a metal moments that are too large, or that the real one lacks, and can choose the wrong order."], "structure": {"cell": {"a": 2.798, "c": 11.334}, "sites": [["Co", "2g", 0, 0, 0.1271], ["Co", "2g", 0, 0, 0.3852], ["Al", "1c", 0.5, 0.5, 0], ["Al", "2h", 0.5, 0.5, 0.2524], ["Si", "1d", 0.5, 0.5, 0.5]], "relaxed_in": "r²SCAN", "starting_structure": "a calculated one from the Alexandria database", "slab": {"atoms": 32, "thickness_A": 11.2, "surface_cell": {"a": 2.8, "b": 11.33, "gamma": 90.0}}}, "values": {"mean_surface_energy_J_per_m2": 2.67, "work_function_eV": [4.25, 3.98], "mean_tensile_surface_stress_averaged_over_directions_N_per_m": 2.5, "outer_atoms_move_out_from_slab_middle_A": [{"Co": {"least": 0.06, "greatest": 0.18}}, {"Al": -0.01, "Si": -0.09}], "moment_within_spheres_of_topmost_atoms_μB": [{"Co": 1.71}, {"Co": 0.86}], "their_moment_within_spheres_in_the_crystal_μB": [{"Co": {"least": 0.27, "greatest": 0.73}}, {"Co": {"least": 0.27, "greatest": 0.73}}]}, "ground_state": {"method": "r²SCAN", "program": "dft", "energy_above_hull_meV_per_atom": 13, "magnetic_order": "ferromagnetic"}, "notes_on_the_results": {"notes": ["Another cut of this face gives 2.86 J/m²."]}, "run_times": {"this_property": ["The learned potential PET-OMat, first guess at the structure, which DFT may not use (8 atoms): 9 s on 4 vCPUs (AMD EPYC).", "The learned potential PET-OMat, screening and relaxations of candidate slabs, 3 runs (at most 96 atoms): from 25 s (1 face) to 3.0 min (15 faces) on 16 vCPUs (AMD EPYC), summing to 3.9 min.", "r²SCAN relaxation in a fixed cell, 6 runs (spin-polarised, cell with vacuum): from 25 s (16 atoms, 100 k-points, 4 steps) to 7.1 min (32 atoms, 52 k-points, 8 steps) on 16 vCPUs (Intel Xeon), summing to 17 min.", "r²SCAN single point, 7 runs (spin-polarised): from 23 s (8 atoms, 2,400 k-points) to 5.1 min (48 atoms, 70 k-points, cell with vacuum) on 16 vCPUs, summing to 10 min.", "r²SCAN single point, 2 runs (cell with vacuum): 27 s (16 atoms, 196 k-points) and 46 s (8 atoms, 400 k-points, spin-polarised) on 4 vCPUs (Intel Xeon).", "Together these used 8.3 vCPU-hours.", "These runs were for 5 cuts of its faces together."]}}